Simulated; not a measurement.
{"series": "Splitting the dimer of InZ3, in the gas", "what_changes": "the ligand Z", "about": "These values are gathered from the members' own records, and the series may have further members that aren't given here. A pair of members is compared in the methods that have both. The methods disagree on it if two put it in opposite orders, each by more than any stated margin, and it's otherwise too close to tell if one is within that margin. Signs are counted likewise. A percentage is null where the mean size is within the margin. Agreement between methods doesn't show that they're right.", "quantities": [{"quantity": "the reaction's enthalpy at 298 K, in kJ/mol", "methods_and_checks": ["Single points, in Gaussian bases, on PBE0-D3(BJ) structures, with shared vibrational and spin–orbit terms. CCSD(T) is in a triple-zeta basis, with MP2's correction to quadruple zeta. A member may never have been made. The check that follows covers only the members that are marked as within it. On 20 measured enthalpies of splitting dimers (halides of Li, Na, K, Al, Ga, In, Sn and Fe, and Al2Me6), ωB97M-V is off by a mean of 5 kJ/mol (3.1%), and passes the marks that were set beforehand."], "members": [{"member": "InH3 (Z = H)", "note": "The dimer is bridged by 2 H.", "ωB97M-V": 91.5, "PBE0-D3(BJ)": 99.5, "r²SCAN-D4": 104.8, "ωB97M(2)": 97.9, "CCSD(T)": 97.3}, {"member": "InMe3 (Z = Me)", "note": "It's within the check. The dimer is bridged by 2 Me.", "ωB97M-V": 35.7, "PBE0-D3(BJ)": 32.5, "r²SCAN-D4": 39.8, "ωB97M(2)": 34.7, "CCSD(T)": 36.1}, {"member": "InEt3 (Z = Et)", "note": "It's within the check. The lowest dimer found is only partly bridged, by contacts that are longer than usual bonds.", "ωB97M-V": 50.0, "PBE0-D3(BJ)": 43.6, "r²SCAN-D4": 47.4, "ωB97M(2)": 46.7, "CCSD(T)": 49.7}, {"member": "In(nPr)3 (Z = nPr, propyl)", "note": "It's within the check. The lowest dimer found is only partly bridged, by contacts that are longer than usual bonds.", "ωB97M-V": 33.8, "PBE0-D3(BJ)": 29.4, "r²SCAN-D4": 31.9, "ωB97M(2)": 32.6}, {"member": "In(iPr)3 (Z = iPr, isopropyl)", "note": "It's within the check. The lowest dimer found is only partly bridged, by contacts that are longer than usual bonds.", "ωB97M-V": 51.5, "PBE0-D3(BJ)": 43.7, "r²SCAN-D4": 46.6, "ωB97M(2)": 47.5}, {"member": "In(iBu)3 (Z = iBu, isobutyl)", "note": "It's within the check. The lowest dimer found is only partly bridged, by contacts that are longer than usual bonds.", "ωB97M-V": 54.9, "PBE0-D3(BJ)": 47.6, "r²SCAN-D4": 47.6, "ωB97M(2)": 49.7}, {"member": "In(tBu)3 (Z = tBu, tert-butyl)", "note": "It's within the check. The lowest dimer found is a loose pair, with no bonded bridge.", "ωB97M-V": 45.5, "PBE0-D3(BJ)": 40.1, "r²SCAN-D4": 39.3, "ωB97M(2)": 39.6}, {"member": "In(CF3)3 (Z = CF3, trifluoromethyl)", "note": "It's within the check. No ligand's usual donor atom bridges the dimer, which other contacts hold together.", "ωB97M-V": 83.7, "PBE0-D3(BJ)": 62.3, "r²SCAN-D4": 82.3, "ωB97M(2)": 83.8}, {"member": "In(vinyl)3 (Z = vinyl, vinyl)", "note": "The dimer is bridged by 2 vinyl.", "ωB97M-V": 83.4, "PBE0-D3(BJ)": 80.5, "r²SCAN-D4": 83.3, "ωB97M(2)": 83.0, "CCSD(T)": 82.9}, {"member": "InPh3 (Z = Ph)", "note": "The dimer is bridged by 1 Ph.", "ωB97M-V": 103.1, "PBE0-D3(BJ)": 95.0, "r²SCAN-D4": 92.7, "ωB97M(2)": 103.3}, {"member": "In(SiH3)3 (Z = SiH3, silyl)", "note": "The dimer is bridged by 2 SiH3.", "ωB97M-V": 70.0, "PBE0-D3(BJ)": 82.9, "r²SCAN-D4": 81.0, "ωB97M(2)": 71.2, "CCSD(T)": 71.0}, {"member": "In(SiMe3)3 (Z = SiMe3, trimethylsilyl)", "note": "The dimer is bridged by 2 SiMe3.", "ωB97M-V": 101.1, "PBE0-D3(BJ)": 110.5, "r²SCAN-D4": 102.3, "ωB97M(2)": 98.2}, {"member": "InF3 (Z = F)", "note": "It's within the check. The dimer is bridged by 2 F.", "ωB97M-V": 198.9, "PBE0-D3(BJ)": 187.6, "r²SCAN-D4": 201.8, "ωB97M(2)": 199.4, "CCSD(T)": 203.1}, {"member": "InCl3 (Z = Cl)", "note": "It's within the check. The dimer is bridged by 2 Cl.", "ωB97M-V": 124.3, "PBE0-D3(BJ)": 121.0, "r²SCAN-D4": 126.0, "ωB97M(2)": 127.3, "CCSD(T)": 124.8}, {"member": "InBr3 (Z = Br)", "note": "It's within the check. The dimer is bridged by 2 Br.", "ωB97M-V": 110.6, "PBE0-D3(BJ)": 110.5, "r²SCAN-D4": 110.8, "ωB97M(2)": 114.1, "CCSD(T)": 113.7}, {"member": "InI3 (Z = I)", "note": "It's within the check. The dimer is bridged by 2 I.", "ωB97M-V": 97.8, "PBE0-D3(BJ)": 101.6, "r²SCAN-D4": 92.8, "ωB97M(2)": 100.5, "CCSD(T)": 99.2}, {"member": "In(NCO)3 (Z = NCO, isocyanato)", "note": "The dimer is bridged by 2 NCO.", "ωB97M-V": 173.4, "PBE0-D3(BJ)": 167.1, "r²SCAN-D4": 173.6, "ωB97M(2)": 180.7, "CCSD(T)": 180.2}, {"member": "In(NH2)3 (Z = NH2, amido)", "note": "The dimer is bridged by 2 NH2.", "ωB97M-V": 192.1, "PBE0-D3(BJ)": 188.5, "r²SCAN-D4": 192.8, "ωB97M(2)": 195.1, "CCSD(T)": 195.5}, {"member": "In(NHMe)3 (Z = NHMe, methylamido)", "note": "The dimer is bridged by 2 NHMe.", "ωB97M-V": 200.8, "PBE0-D3(BJ)": 195.0, "r²SCAN-D4": 197.7, "ωB97M(2)": 202.2, "CCSD(T)": 206.0}, {"member": "In(NHtBu)3 (Z = NHtBu, tert-butylamido)", "note": "The dimer is bridged by 2 NHtBu.", "ωB97M-V": 216.2, "PBE0-D3(BJ)": 210.1, "r²SCAN-D4": 205.5, "ωB97M(2)": 209.3}, {"member": "In(NMe2)3 (Z = NMe2, dimethylamido)", "note": "The dimer is bridged by 2 NMe2.", "ωB97M-V": 203.9, "PBE0-D3(BJ)": 192.8, "r²SCAN-D4": 194.3, "ωB97M(2)": 204.3}, {"member": "In(NEtMe)3 (Z = NEtMe, ethylmethylamido)", "note": "The dimer is bridged by 2 NEtMe.", "ωB97M-V": 198.6, "PBE0-D3(BJ)": 185.7, "r²SCAN-D4": 183.0, "ωB97M(2)": 197.0}, {"member": "In(NEt2)3 (Z = NEt2, diethylamido)", "note": "The dimer is bridged by 2 NEt2.", "ωB97M-V": 190.2, "PBE0-D3(BJ)": 172.3, "r²SCAN-D4": 167.4, "ωB97M(2)": 185.5}, {"member": "In(OH)3 (Z = OH, hydroxo)", "note": "The dimer is bridged by 2 OH.", "ωB97M-V": 206.1, "PBE0-D3(BJ)": 195.3, "r²SCAN-D4": 204.4, "ωB97M(2)": 205.7, "CCSD(T)": 207.2}, {"member": "In(OMe)3 (Z = OMe, methoxo)", "note": "The dimer is bridged by 2 OMe.", "ωB97M-V": 230.1, "PBE0-D3(BJ)": 216.4, "r²SCAN-D4": 222.0, "ωB97M(2)": 228.4, "CCSD(T)": 232.5}, {"member": "In(OEt)3 (Z = OEt, ethoxo)", "note": "The dimer is bridged by 2 OEt.", "ωB97M-V": 237.1, "PBE0-D3(BJ)": 220.6, "r²SCAN-D4": 224.9, "ωB97M(2)": 232.4}, {"member": "In(OiPr)3 (Z = OiPr, isopropoxo)", "note": "The dimer is bridged by 2 OiPr.", "ωB97M-V": 236.9, "PBE0-D3(BJ)": 219.1, "r²SCAN-D4": 220.4, "ωB97M(2)": 230.3}, {"member": "In(OtBu)3 (Z = OtBu, tert-butoxo)", "note": "The dimer is bridged by 2 OtBu.", "ωB97M-V": 248.1, "PBE0-D3(BJ)": 229.7, "r²SCAN-D4": 226.6, "ωB97M(2)": 236.1}, {"member": "In(OSiMe3)3 (Z = OSiMe3, trimethylsiloxo)", "note": "The dimer is bridged by 2 OSiMe3.", "ωB97M-V": 268.4, "PBE0-D3(BJ)": 262.9, "r²SCAN-D4": 257.3, "ωB97M(2)": 259.5}, {"member": "In(SH)3 (Z = SH, sulfanyl)", "note": "The dimer is bridged by 2 SH.", "ωB97M-V": 114.6, "PBE0-D3(BJ)": 119.5, "r²SCAN-D4": 115.5, "ωB97M(2)": 117.3, "CCSD(T)": 114.4}], "agreement": {"margin": 4.0, "all methods": {"on_each_member's_sign": {"agree": 30, "disagree": 0}, "on_each_pair's_order": {"agree": 397, "disagree": 9, "too_close_to_tell": 29}}, "PBE0-D3(BJ) against ωB97M-V": {"on_each_member's_sign": {"agree": 30, "disagree": 0}, "on_each_pair's_order": {"agree": 407, "disagree": 3, "too_close_to_tell": 25}, "mean_difference": -6.3, "mean_absolute_difference_as_percent_of_the_mean_size": 6.3, "mean_absolute_difference_in_changes_between_members_as_percent_of_their_mean_size": 11.0}, "r²SCAN-D4 against ωB97M-V": {"on_each_member's_sign": {"agree": 30, "disagree": 0}, "on_each_pair's_order": {"agree": 403, "disagree": 5, "too_close_to_tell": 27}, "mean_difference": -4.55, "mean_absolute_difference_as_percent_of_the_mean_size": 4.9, "mean_absolute_difference_in_changes_between_members_as_percent_of_their_mean_size": 10.9}, "ωB97M(2) against ωB97M-V": {"on_each_member's_sign": {"agree": 30, "disagree": 0}, "on_each_pair's_order": {"agree": 411, "disagree": 0, "too_close_to_tell": 24}, "mean_difference": -1.3, "mean_absolute_difference_as_percent_of_the_mean_size": 2.4, "mean_absolute_difference_in_changes_between_members_as_percent_of_their_mean_size": 5.8}, "CCSD(T) against ωB97M-V": {"on_each_member's_sign": {"agree": 15, "disagree": 0}, "on_each_pair's_order": {"agree": 101, "disagree": 0, "too_close_to_tell": 4}, "mean_difference": 2.29, "mean_absolute_difference_as_percent_of_the_mean_size": 1.8, "mean_absolute_difference_in_changes_between_members_as_percent_of_their_mean_size": 3.7}}}]}